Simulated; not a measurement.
{"formula": "La15GdO24", "space_group": "C2", "property": "spontaneous polarisation and its reversal", "method": {"name": "r²SCAN, by the Berry phase along a path from a relaxed non-polar structure, at 0 K", "program": "The DFT code, with our own scripts for that structure, the path, the branch and the barrier", "known_error": "In our tests on 22 ferroelectric phases, the polarisation at 0 K was typically 28% from the one measured at finite temperature and usually too high, by half or more in all five with barriers under 5 meV per atom. At worst it was 6.6 times the measured one in SrBi₂Ta₂O₉ and 3.5 times in Sn₂P₂S₆, or 1.9 and 2.3 times other published values, which we took up only after seeing those misses. No measurement tests the barrier or the field."}, "notes": ["The polarisation by this route is the change from the reference, a non-polar structure halfway to the reversed crystal, on the one branch that the Berry phase follows over 11 points of a path from there to the crystal, which are interpolated and not relaxed. It is the charge that this route carries, and one that moves other atoms, or turns whole molecules, can give another size or the opposite sign.", "The reference was relaxed with its symmetry held, and is given with its own axes, origin and order of sites.", "The shifts of the crystal's sites run from the reference to the crystal, and are measured from the mean of the O atoms.", "The reference is the top of the path. Another route could be easier.", "The ideal field comes from the path's steepest slope of the energy against the polarisation, with the whole crystal turning over at once. Real crystals switch at far lower fields, by moving the walls between domains, if they don't break down first.", "Of six far references that were found, DFT was given only the two that a learned potential, PET-OMat, chose after relaxing each itself. No value here is the potential's.", "Beside a near reference, a far one is taken for the top of the polar well only where a firm path with a low barrier leads to it.", "The remaining notes are on the crystal's structure and ground state.", "The gap in r²SCAN is typically 20 to 30% too narrow, by our tests.", "r²SCAN can choose the wrong magnetic order, or give one to a crystal that really has none."], "caution": "Some of these results are doubtful; see the notes after them.", "values": {"spontaneous_polarisation_μC_per_cm2": null, "switching_barrier_upper_bound_meV_per_atom": 117, "polar_well_depth_upper_bound_meV_per_atom": 117, "ideal_switching_field_upper_bound_MV_per_cm": 39.5, "polarisation_by_this_route_μC_per_cm2": 49.5, "its_components_along_the_axes_μC_per_cm2": {"b": -49.5}, "quanta_between_branches_μC_per_cm2": {"b": 24.9}, "shifts_along_the_polarisation_Å": {"La1": 1.21, "La2": 0.38, "La3": 0.15, "La4": 0.69, "La5": 0.64, "La6": 0.46, "La7": 0.48, "La8": 0.29, "La9": 0.24, "Gd": 0.11, "O1": 0.12, "O2": 0.3, "O3": 0.17, "O4": 0.21, "O5": -0.73, "O6": 0.52, "O7": -0.81, "O8": 0.6, "O9": 0.48, "O10": -0.67, "O11": 0.48, "O12": -0.68}, "reference_band_gap_eV": 3.44, "reference_energy_above_the_crystal_meV_per_atom": 117, "reference_structure": {"space_group": "F222", "cell": {"a": 9.939, "b": 16.82, "c": 17.114}, "sites": [["La", "4a", 0, 0, 0], ["La", "8f", 0, 0.2715, 0], ["La", "8g", 0, 0, 0.2343], ["La", "8j", 0.5369, 0.25, 0.25], ["La", "16k", 0.2324, 0.1208, 0.3653], ["La", "16k", 0.2317, 0.1326, 0.8891], ["Gd", "4b", 0, 0, 0.5], ["O", "8f", 0, 0.1349, 0], ["O", "8g", 0, 0, 0.3664], ["O", "8h", 0.25, 0.25, 0.0925], ["O", "8i", 0.25, 0.6443, 0.25], ["O", "16k", 0.0991, 0.1326, 0.2432], ["O", "16k", 0.1063, 0.2421, 0.6214], ["O", "16k", 0.1483, 0.0016, 0.8774], ["O", "16k", 0.1476, 0.1083, 0.4966]]}}, "structure": {"cell": {"a": 16.01, "b": 11.339, "c": 11.338, "beta": 134.86}, "sites": [["La", "2a", 0, 0.0005, 0], ["La", "2a", 0, 0.5, 0], ["La", "2b", 0, 0.5573, 0.5], ["La", "4c", 0.0006, 0.2776, 0.7494], ["La", "4c", 0.0019, 0.7813, 0.7497], ["La", "4c", 0.2198, 0.0301, 0.4716], ["La", "4c", 0.2222, 0.5286, 0.973], ["La", "4c", 0.2493, 0.2775, 0.7768], ["La", "4c", 0.2484, 0.7808, 0.7193], ["Gd", "2b", 0, 0.0606, 0.5], ["O", "4c", 0.0974, 0.9126, 0.4916], ["O", "4c", 0.1025, 0.1506, 0.2134], ["O", "4c", 0.1024, 0.4068, 0.7128], ["O", "4c", 0.1022, 0.6507, 0.9911], ["O", "4c", 0.1256, 0.1346, 0.769], ["O", "4c", 0.129, 0.4184, 0.2776], ["O", "4c", 0.1282, 0.6415, 0.4794], ["O", "4c", 0.1289, 0.9182, 0.9823], ["O", "4c", 0.1348, 0.1758, 0.5162], ["O", "4c", 0.1394, 0.3799, 0.0175], ["O", "4c", 0.1405, 0.6762, 0.7617], ["O", "4c", 0.14, 0.8804, 0.2638]], "relaxed_in": "r²SCAN", "starting_structure": "a guess, made by putting other elements into another crystal's structure, and relaxing or resizing it with learned potentials"}, "ground_state": {"method": "r²SCAN", "program": "dft", "energy_above_hull_meV_per_atom": 5, "magnetic_order": "ferromagnetic", "kind_of_order_is_decided_in_this_method": false}, "notes_on_the_results": {"notes": ["The polarisation is given as this route's and not as the crystal's, since the crystal nearly has a centre of symmetry but for the order of its elements. The route takes ions to other sites, and the crystal's own distortion may give far less.", "The path has a gap at every point that was calculated.", "The search went on to far references, which take a large shear, or a shift of over 1.2 Å for some atom or 0.56 Å as a root mean square. Their paths' values are printed only for comparison, since a real crystal may well not switch by so long a route.", "A far one, in space group C2/m, lies 115 meV per atom above the crystal. Its unrelaxed path's barrier is 138 meV per atom, and it carries 0.3 μC/cm².", "A far one, in space group I-42m, lies 53.7 meV per atom above the crystal. Its unrelaxed path's barrier is 182 meV per atom, and it carries 0.3 μC/cm².", "The remaining notes are on the crystal's structure and ground state.", "The magnetic order is undecided, since the lowest states are too close to rank with confidence. The spins lie 9.8 Å or more apart and hardly couple, so they would be paramagnetic at all but the lowest temperatures."]}, "run_times": {"this_property": ["r²SCAN relaxation, 8 runs (40 atoms, spin-polarised): from 22 s (16 k-points, 2 steps) to 90 s (16 k-points, 10 steps) on 16 vCPUs (AMD EPYC), summing to 7.2 min.", "r²SCAN single point, 4 runs (40 atoms, spin-polarised): from 46 s to 63 s (both of those: 4×4×4 k-mesh) on 16 vCPUs (AMD EPYC), summing to 3.6 min.", "r²SCAN single point with band energies, 8 runs (40 atoms, spin-polarised): from 56 s (4×4×4 k-mesh, bands at 12 k-points) to 3.0 min (4×4×4 k-mesh, bands at 48 k-points) on 16 vCPUs (AMD EPYC), summing to 15 min.", "r²SCAN single point with Berry-phase polarisation, 42 runs (40 atoms, 3×3×3 k-mesh, spin-polarised): 3.3 to 8.4 min each on 16 vCPUs (AMD EPYC), summing to 4.2 h.", "The learned potential PET-OMat, screening of polarisation-switching paths (40 atoms, 6 paths): 40 s on 4 vCPUs (Intel Xeon).", "Together these used 74 vCPU-hours."]}}